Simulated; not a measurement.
{"formula": "Cs3Ga2F9", "space_group": "P6_3/mmc", "property": "lattice thermal conductivity", "of": {"temperature_K": 600}, "method": {"name": "the phonons' Boltzmann equation with three-phonon, four-phonon and isotope scattering, and wave-like tunnelling between branches, on forces from r²SCAN", "program": "The DFT code, phono3py 4.13 and FourPhonon 1.3, with our own scripts for the force constants", "known_error": "In our tests near 300 K, some in PBEsol, crystals that were too anharmonic for this method or had imaginary modes came out at 0.3 to 4 times the measured value."}, "notes": ["The crystal is taken as perfectly ordered, and any mixing of its elements on one kind of site, as in a solid solution, would usually lower the conductivity, and greatly if their masses differ widely.", "An element's sites are numbered in the order in which the structure lists them.", "Wavevectors q are in the reciprocal axes of the conventional cell.", "The remaining notes are on the crystal's structure and ground state.", "The gap of a halide in r²SCAN is typically 25 to 35% too narrow, by our tests."], "caution": "Some of these results are doubtful; see the notes after them.", "values": {"conductivity_W_per_m_K": null}, "structure": {"cell": {"a": 6.309, "c": 14.702}, "sites": [["Cs", "2c", "1/3", "2/3", 0.25], ["Cs", "4f", "1/3", "2/3", 0.5665], ["Ga", "4e", 0, 0, 0.1533], ["F", "6h", 0.8695, 0.739, 0.25], ["F", "12k", 0.1481, 0.2962, 0.0955]], "relaxed_in": "r²SCAN", "starting_structure": "a calculated one from the Materials Cloud three-dimensional crystals database, as copied in the data set Massive Atomic Diversity"}, "ground_state": {"method": "r²SCAN", "program": "dft", "energy_above_hull_meV_per_atom": 0, "magnetic_order": "none"}, "notes_on_the_results": {"notes": ["The conductivity isn't settled, since in displacements as large as thermal motion's at 600 K the cubic forces are 31.3% of the harmonic ones, and we trust force constants of the lattice at rest only up to 30%. The fitted force constants give no imaginary phonon.", "Its phonons' widths are on average 18.6% of their frequencies, counting none as over 100%, where we trust this perturbation theory only up to 8%. Without four-phonon scattering, whose calculated rates are unsure once they are so high, the mean width would be 10.5%. The solution itself came to 0.61 W/(m K), as a mean over directions. That and the figures below may be far off, and count as no values. In our tests, crystals that were too anharmonic mostly came out at 0.4 to 0.9 times their measured conductivities, but CuI at 4 times. The force constants were fitted to the forces in 46 randomly displaced supercells, with Born charges found by perturbation theory with r²SCAN.", "By direction, the solution came to 0.58 W/(m K) in the plane of a and b, and 0.68 along c.", "The heat capacity is 2.20 MJ/(m³ K). In displacements as large as classical thermal motion's, the cubic forces are 31% of the harmonic ones. The strongest bonds set that figure, which says little of a loosely held atom. Over all the modes, most of which carry little heat, the phonons' widths are on average 18.6% of their frequencies, and would be 10.5% without four-phonon scattering. Four-phonon collisions make 25% of the scattering of those that carry the heat.", "Half of the heat is carried by phonons below 33 cm⁻¹, and nine tenths below 256, in a spectrum that reaches 576 and whose widest gap runs from 469 to 525. Half is carried by free paths of over 2.8 nm, in modes that hold 1.3% of the heat capacity. Half is carried by phonons that are faster than 1.5 km/s, and half by those that live longer than 1.8 ps. These medians follow whichever modes still carry the heat, so more scattering can raise them.", "By frequency, in steps of 50 cm⁻¹ from zero, the shares of the heat are 64, 16, 1, 1, 6, 6 and 2%, with 3% above 350. By branch, counted from the lowest at each wavevector, the first 6 carry 15, 20, 15, 4, 8 and 1%, and the other 78 together 37%.", "These are the 8 modes with the largest shares of the heat on this mesh of 243 wavevectors, each with its number of equivalent wavevectors, its frequency, speed and lifetime, and their joint share: branch 2 at q = (1/9, 0, 1/3), ×12, 16 cm⁻¹, 1.6 km/s, 14 ps, 8.0%; branch 3 at q = (1/9, 0, 0), ×6, 21 cm⁻¹, 3.1 km/s, 6.0 ps, 6.3%; branch 5 at q = (1/9, 0, 1/3), ×12, 29 cm⁻¹, 2.6 km/s, 2.8 ps, 4.4%; branch 1 at q = (1/9, 0, 0), ×6, 11 cm⁻¹, 1.5 km/s, 14 ps, 3.6%; branch 3 at q = (0, 0, 1/3), ×2, 20 cm⁻¹, 2.6 km/s, 9.8 ps, 3.3%; branch 1 at q = (1/9, 0, 1/3), ×12, 16 cm⁻¹, 1.6 km/s, 5.2 ps, 2.8%; branch 2 at q = (1/9, 0, 0), ×6, 11 cm⁻¹, 1.6 km/s, 9.3 ps, 2.5%; branch 1 at q = (1/9, 1/9, 1/3), ×12, 22 cm⁻¹, 1.4 km/s, 4.6 ps, 1.6%. The modes nearest Γ also stand for the longer waves that the mesh misses, so their shares, and those of the lowest frequencies, depend on the mesh. The four-phonon rates are sampled at random, so the lifetime and share of a mode that is scattered mostly that way can be far off.", "It would be 20% higher without four-phonon scattering, the same with one isotope of each element, and the same by relaxation times, which treat every collision as resisting the flow. Tunnelling between modes gives 51% of it, or 0.31 W/(m K), which is left out of the shares of the heat above. Our own correction for the longest sound waves, which phono3py's mesh samples poorly, gives 7% of the conductivity. In grains of 100 nm, whose walls scatter every phonon, it is 0.59 W/(m K), or 97% as much. That includes 0.31 W/(m K) of tunnelling, which was calculated again with the walls' scattering added to the modes' widths. Of the heat in those grains, tunnelling aside, half is carried below 37 cm⁻¹ and nine tenths below 258, and the lowest three branches carry 46%. With tunnelling, the conductivity within such a grain is 0.55 W/(m K) along a, 0.55 along b and 0.65 along c. Tunnelling isn't calculated again for the mean values without four-phonon scattering and with one isotope of each element, but is held at 0.31 W/(m K).", "By the fitted force constants, the lowest optical mode at Γ is 35 cm⁻¹, moving the atoms mostly perpendicular to c, with 51% of its kinetic energy on Cs (35% on Cs1 and 16% on Cs2), 27% on F (17% on F2) and 21% on Ga; and the lowest mode of the waves that double the cell, at A, is 18 cm⁻¹, moving the atoms mostly perpendicular to c, with 57% of its kinetic energy on Cs (38% on Cs2 and 20% on Cs1), 24% on F (16% on F2) and 19% on Ga. Under 40 cm⁻¹ the fit can be off by tens of cm⁻¹, and can hide a weak instability. A mode can be low because its atoms are heavy, so these shares needn't show which atom is held most loosely.", "At 600 K its phonons are strongly damped. Heat then also shifts their frequencies, which is left out, and can change the value by a third or more.", "A separate calculation of its harmonic spectrum, by frozen waves, found no imaginary mode at its own wavevectors."]}, "run_times": {"this_property": ["Drawing of randomly displaced supercells: 2 s on 4 vCPUs (AMD EPYC).", "r²SCAN single point, 50 runs: from 7 s (84 atoms, 2 k-points) to 51 s (140 atoms, 4 k-points) on 16 vCPUs (AMD EPYC), summing to 13 min.", "r²SCAN DFPT permittivity and Born charges with their ground state (28 atoms, 32 k-points, further k-points of its own for the field's response): 15 s on 16 vCPUs (AMD EPYC).", "phono3py and FourPhonon, phonon Boltzmann transport with three-phonon scattering and randomly sampled four-phonon processes, after a fit of force constants to given forces (28 atoms, 243 three-phonon q-points): 5.0 min on 16 vCPUs (AMD EPYC).", "Together these used 4.8 vCPU-hours."]}}